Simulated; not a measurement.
{"material": "amorphous Sn₃₉Zn₃₀In₁₆Ge₁₅ oxide", "family": "amorphous oxide semiconductors", "design": {"base": "Sn", "second": "Zn", "second_percent": 30, "third": "Ge", "third_percent": 15, "fourth": "In", "fourth_percent": 16}, "nominal_atomic_percent": {"Ge": 5.73, "In": 6.11, "O": 61.83, "Sn": 14.89, "Zn": 11.45}, "method": "One cell of this glass, which learned potentials quenched from the melt and DFT then relaxed. One cell's values scatter about the glass's. Springs kept the hot anions from pairing. So fast a quench leaves more disorder than a real glass has, and the composition may really crystallise or unmix. VASP then calculated the cells in r²SCAN+rVV10 at one k-point, without spin. A cell counts as relaxed if no force is over 0.15 eV/Å. A learned potential proposes how the ions follow a strain or a field, and directions in which it slides are pinned. That can leave one cell's modulus a fifth too high. The moduli are Voigt's averages, an upper bound. Neighbours are counted within 1.32 times the cation's usual distance to its three nearest anions, and their means are over the cations. The mean bond length averages each kind of bond's median. The formation energy is from the elements' crystals and molecules, whose runs had their own cutoff and k-meshes, with no correction. The electrons' responses are plain r²SCAN's. ε∞ is from our DFT code, by perturbation theory on a 3×3×3 mesh, with the cells as VASP had relaxed them. The ions' part of κ is VASP's, with Born charges from a finite field at one k-point. The spectrum is VASP's, of independent electrons on a 3×3×3 mesh, with the empty bands raised by HSE06's shift. Tauc's line is fitted where α is 30,000 to 200,000 per cm, and no gap is given where it ends well below the cells' lowest transitions. The index is at 633 nm, from our DFT code's ε∞, with that spectrum's dispersion.", "check_against_measurements": {"summary": "Against measurements on dense films and bulk glasses of oxides and oxynitrides, this method's mean error, and its root-mean-square error in a change, were: density 1% low and 5% (45 cases); Young's modulus 18% low and 21% (29 cases); index 1% high and 3% (34 cases); dielectric constant κ 3% low and 37% (76 cases); Tauc gap 13% low and 23% (31 cases, and 1 with no value). Over amorphous materials of all sorts, they were 1% high and 2% for 50 bond lengths, and 1% high and 13% for 53 coordination numbers. No formation energy or thermal conductivity was compared. Those cases had ε∞ from VASP's finite field at one k-point, so the index and κ with our DFT code's ε∞ haven't been compared with measurements.", "properties": {"density": {"bar": "met", "least_change_taken_as_resolved": "12%"}, "Young's modulus": {"bar": "missed, with an error in a change of 21% (23% among films), against a bar of 11% and 64% for predicting no change", "least_change_taken_as_resolved": "26%"}, "refractive index": {"bar": "missed, with an error in a change of 4.1% among films, against a bar of 3.5% and 19% for predicting no change", "least_change_taken_as_resolved": "7%"}, "dielectric constant κ": {"bar": "missed, with an error in a change of 37% (45% among films), against a bar of 15% and 90% for predicting no change", "least_change_taken_as_resolved": "57%"}, "mean bond length": {"bar": "missed, with an error in a change of 2.7% among films, against a bar of 2% and 22% for predicting no change", "least_change_taken_as_resolved": "4%"}, "mean coordination number": {"bar": "missed, with an error in a change of 13% (15% among films), against a bar of 10% and 69% for predicting no change", "least_change_taken_as_resolved": "17%"}}}, "atoms_in_the_cell": {"Ge": 5, "In": 6, "O": 61, "Sn": 15, "Zn": 12}, "density_g_per_cm3": 6.23, "youngs_modulus_gpa": 116.239, "mean_coordination": 5.237, "mean_bond_length_angstrom": 2.035, "formation_energy_ev_per_atom": -1.741, "static_dielectric_constant": 13.961, "refractive_index": 2.097, "bulk_modulus_gpa": 124.203, "shear_modulus_gpa": 43.243, "electronic_dielectric_constant": 4.178, "hse06_gap_between_levels_at_gamma_ev": 2.213, "failures": [], "structure_from_the_learned_potential": {"cubic_cell_side_angstrom": 10.706, "positions_angstrom": {"Ge": [[2.172, 9.922, 8.257], [9.044, 1.724, 2.879], [4.576, 2.89, 4.48], [7.904, 5.891, 3.604], [0.125, 6.37, 3.716]], "In": [[0.971, 4.404, 6.236], [3.245, 8.88, 2.84], [9.815, 10.325, 9.486], [5.469, 5.404, 9.621], [2.375, 5.289, 9.032], [8.765, 9.092, 2.064]], "O": [[9.595, 0.087, 2.79], [9.565, 8.699, 0.177], [2.731, 6.99, 3.723], [8.729, 3.167, 10.28], [10.386, 8.024, 2.99], [0.468, 7.433, 5.249], [1.327, 6.94, 10.015], [1.674, 6.195, 7.184], [7.316, 4.015, 8.267], [9.098, 5.772, 10.368], [3.134, 1.953, 9.613], [2.824, 9.867, 9.858], [8.122, 4.601, 2.401], [0.574, 0.859, 10.655], [2.39, 0.699, 7.371], [3.752, 1.713, 5.437], [4.019, 6.815, 8.987], [4.2, 8.262, 0.98], [5.406, 5.664, 2.259], [1.602, 9.257, 1.568], [0.916, 2.414, 5.488], [6.233, 0.23, 4.1], [9.828, 3.672, 7.02], [3.798, 4.424, 4.607], [5.795, 1.469, 8.244], [8.278, 8.477, 5.12], [5.943, 3.665, 0.081], [3.035, 8.689, 7.344], [8.37, 8.932, 8.335], [2.033, 3.517, 7.868], [5.573, 9.258, 9.097], [6.54, 6.546, 7.521], [6.608, 6.886, 10.514], [4.266, 6.885, 5.949], [7.884, 0.49, 9.684], [5.022, 2.614, 2.76], [5.926, 9.362, 6.548], [1.526, 1.119, 3.382], [1.044, 4.861, 4.216], [9.322, 5.807, 4.547], [0.552, 9.257, 8.31], [2.315, 2.561, 1.457], [7.51, 1.906, 2.018], [0.095, 10.619, 5.68], [10.246, 2.839, 2.177], [8.091, 0.8, 6.769], [0.394, 4.073, 9.917], [3.876, 0.059, 2.0], [6.555, 5.674, 4.781], [10.439, 1.318, 8.266], [2.658, 9.492, 4.8], [0.164, 5.805, 1.93], [6.096, 3.09, 5.42], [8.837, 2.164, 4.576], [9.451, 6.401, 7.853], [6.727, 9.563, 1.534], [5.253, 8.095, 3.512], [4.696, 4.249, 7.86], [5.41, 1.244, 0.303], [7.719, 7.28, 2.545], [3.615, 4.749, 10.607]], "Sn": [[1.985, 0.635, 5.286], [4.582, 6.178, 4.027], [3.987, 2.877, 0.467], [1.822, 0.535, 1.503], [9.243, 4.568, 8.733], [5.959, 7.577, 1.552], [9.723, 4.418, 0.995], [6.217, 4.711, 6.675], [6.991, 2.278, 9.7], [5.879, 0.626, 2.212], [2.368, 7.625, 5.714], [9.892, 1.645, 6.33], [4.985, 7.941, 7.621], [6.914, 10.377, 8.034], [1.155, 2.285, 9.279]], "Zn": [[0.419, 7.645, 0.98], [6.505, 9.093, 4.71], [7.096, 1.423, 5.28], [6.419, 3.882, 1.994], [3.965, 2.294, 7.759], [4.635, 10.164, 10.51], [0.351, 7.324, 8.32], [10.082, 9.094, 4.773], [8.31, 7.525, 9.785], [8.328, 7.598, 6.793], [2.937, 7.913, 10.33], [1.201, 3.102, 3.313]]}}, "structure_relaxed_by_dft": {"cubic_cell_side_angstrom": 10.698, "positions_angstrom": {"Ge": [[2.17, 9.921, 8.256], [9.044, 1.726, 2.876], [4.569, 2.886, 4.472], [7.916, 5.888, 3.614], [0.149, 6.366, 3.711]], "In": [[0.985, 4.396, 6.223], [3.242, 8.877, 2.839], [9.802, 10.313, 9.482], [5.453, 5.409, 9.626], [2.373, 5.287, 9.027], [8.761, 9.078, 2.066]], "O": [[9.593, 0.083, 2.787], [9.553, 8.692, 0.175], [2.723, 6.983, 3.719], [8.72, 3.159, 10.269], [10.383, 8.015, 2.983], [0.469, 7.432, 5.252], [1.318, 6.926, 10.003], [1.679, 6.187, 7.175], [7.325, 3.983, 8.229], [9.077, 5.768, 10.355], [3.125, 1.958, 9.637], [2.817, 9.865, 9.861], [8.129, 4.596, 2.4], [0.563, 0.86, 10.654], [2.391, 0.711, 7.373], [3.751, 1.701, 5.427], [4.011, 6.818, 8.986], [4.199, 8.266, 0.977], [5.389, 5.659, 2.251], [1.599, 9.241, 1.567], [0.92, 2.41, 5.487], [6.202, 0.235, 4.096], [9.835, 3.665, 7.016], [3.8, 4.425, 4.63], [5.782, 1.469, 8.239], [8.274, 8.455, 5.085], [5.943, 3.674, 0.079], [3.039, 8.691, 7.337], [8.362, 8.925, 8.32], [2.037, 3.51, 7.867], [5.564, 9.258, 9.087], [6.536, 6.539, 7.528], [6.601, 6.886, 10.509], [4.267, 6.884, 5.943], [7.876, 0.493, 9.682], [5.008, 2.627, 2.743], [5.928, 9.352, 6.537], [1.513, 1.108, 3.381], [1.07, 4.857, 4.206], [9.34, 5.786, 4.55], [0.549, 9.248, 8.309], [2.306, 2.572, 1.483], [7.503, 1.9, 2.017], [0.096, 10.608, 5.683], [10.247, 2.833, 2.16], [8.082, 0.802, 6.769], [0.394, 4.073, 9.918], [3.869, 0.068, 1.998], [6.553, 5.669, 4.777], [10.428, 1.312, 8.261], [2.655, 9.485, 4.799], [0.171, 5.792, 1.923], [6.093, 3.09, 5.409], [8.827, 2.161, 4.577], [9.439, 6.389, 7.831], [6.725, 9.558, 1.539], [5.246, 8.088, 3.509], [4.685, 4.251, 7.861], [5.406, 1.251, 0.3], [7.719, 7.267, 2.537], [3.599, 4.747, 10.616]], "Sn": [[1.981, 0.637, 5.282], [4.575, 6.174, 4.024], [3.982, 2.882, 0.495], [1.811, 0.531, 1.505], [9.234, 4.562, 8.718], [5.955, 7.573, 1.554], [9.721, 4.415, 0.984], [6.209, 4.703, 6.674], [6.981, 2.278, 9.693], [5.875, 0.629, 2.204], [2.368, 7.623, 5.715], [9.885, 1.644, 6.325], [4.984, 7.937, 7.616], [6.906, 10.375, 8.028], [1.148, 2.285, 9.275]], "Zn": [[0.419, 7.633, 0.973], [6.503, 9.09, 4.699], [7.085, 1.415, 5.276], [6.427, 3.887, 1.991], [3.945, 2.285, 7.762], [4.633, 10.153, 10.509], [0.345, 7.316, 8.3], [10.082, 9.092, 4.76], [8.3, 7.518, 9.769], [8.319, 7.595, 6.775], [2.922, 7.908, 10.329], [1.222, 3.112, 3.28]]}}, "run_times": ["r²SCAN response to a field in our DFT code, 4 runs (99 to 102 atoms): 27 to 35 s each on one H100."]}